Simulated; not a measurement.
{"formula": "YScTeO6", "space_group": "P-31c", "property": "infrared spectrum", "method": {"name": "r²SCAN, from the harmonic vibrations at Γ and the Born charges", "program": "dft", "known_error": "In our tests of r²SCAN on 200 measured infrared and Raman lines of 41 crystals, half of the frequencies were within 1.6% and nine in ten within 7%, soft ones worst, but no intensity was compared with a measurement."}, "notes": ["By symmetry, the optical modes are 3A1g + 8Eg, seen in Raman spectra alone; 5A2u + 9Eu, seen in infrared spectra alone; and 4A1u + 5A2g, seen in neither.", "Only a few kinds of bond are examined in naming a mode's motion, so it may also stretch others.", "The lines are at their harmonic, transverse frequencies. Stability away from Γ wasn't calculated. Intensities are areas, averaged over directions and for a mole of the formula as it's written. A relative one has the largest as 100, and is null where symmetry forbids the line. Brackets give the direction of the field that is absorbed. Only the main shares of the kinetic energy are given.", "The values leave out spin–orbit coupling.", "The remaining notes are on the crystal's structure and ground state.", "The gap in r²SCAN is typically 20 to 30% too narrow, by our tests."], "caution": "Some of these results are doubtful; see the notes after them.", "values": {"infrared_active_lines": 14, "strongest_line_cm-1": 418, "its_intensity_km_per_mol": 1624, "total_intensity_km_per_mol": 7798, "highest_polar_longitudinal_frequency_cm-1": 745, "lines": [{"frequency_cm-1": 112, "symmetry": "Eg", "relative_intensity": null, "raman_active": true, "kinetic_energy": "Te 50%, O 33%, Sc 18%"}, {"frequency_cm-1": 136, "symmetry": "A2u (∥ c)", "relative_intensity": 11, "raman_active": false, "kinetic_energy": "O 31%, Y 27%, Sc 22%"}, {"frequency_cm-1": 138, "symmetry": "A2g", "relative_intensity": null, "raman_active": false, "kinetic_energy": "Te 73%, O 24%"}, {"frequency_cm-1": 145, "symmetry": "Eu (⊥ c)", "relative_intensity": 0, "raman_active": false, "kinetic_energy": "Y 95%"}, {"frequency_cm-1": 157, "symmetry": "A2g", "relative_intensity": null, "raman_active": false, "kinetic_energy": "Sc 81%, O 19%"}, {"frequency_cm-1": 178, "symmetry": "Eu (⊥ c)", "relative_intensity": 32, "raman_active": false, "kinetic_energy": "Y 71%, O 16%"}, {"frequency_cm-1": 186, "symmetry": "A2u (∥ c)", "relative_intensity": 8, "raman_active": false, "kinetic_energy": "Sc 47%, Y 28%, O 18%"}, {"frequency_cm-1": 206, "symmetry": "Eu (⊥ c)", "relative_intensity": 2, "raman_active": false, "kinetic_energy": "O 90%"}, {"frequency_cm-1": 224, "symmetry": "A1u", "relative_intensity": null, "raman_active": false, "kinetic_energy": "Y 96%"}, {"frequency_cm-1": 250, "symmetry": "Eg", "relative_intensity": null, "raman_active": true, "kinetic_energy": "O 92%"}, {"frequency_cm-1": 276, "symmetry": "A2u (∥ c)", "relative_intensity": 9, "raman_active": false, "kinetic_energy": "O 67%, Y 19%"}, {"frequency_cm-1": 309, "symmetry": "A2g", "relative_intensity": null, "raman_active": false, "kinetic_energy": "O 87%"}, {"frequency_cm-1": 321, "symmetry": "Eu (⊥ c)", "relative_intensity": 74, "raman_active": false, "kinetic_energy": "O 71%, Sc 25%"}, {"frequency_cm-1": 338, "symmetry": "Eg", "relative_intensity": null, "raman_active": true, "kinetic_energy": "O 67%, Sc 33%"}, {"frequency_cm-1": 342, "symmetry": "A1u", "relative_intensity": null, "raman_active": false, "kinetic_energy": "O 100%"}, {"frequency_cm-1": 357, "symmetry": "Eu (⊥ c)", "relative_intensity": 4, "raman_active": false, "kinetic_energy": "Sc 50%, Te 29%, O 19%"}, {"frequency_cm-1": 359, "symmetry": "Eg", "relative_intensity": null, "raman_active": true, "kinetic_energy": "Sc 38%, O 32%, Te 30%"}, {"frequency_cm-1": 379, "symmetry": "A1g", "relative_intensity": null, "raman_active": true, "kinetic_energy": "O 100%"}, {"frequency_cm-1": 418, "symmetry": "Eu (⊥ c)", "relative_intensity": 100, "raman_active": false, "kinetic_energy": "O 89%"}, {"frequency_cm-1": 435, "symmetry": "Eg", "relative_intensity": null, "raman_active": true, "kinetic_energy": "O 92%"}, {"frequency_cm-1": 468, "symmetry": "A2u (∥ c)", "relative_intensity": 53, "raman_active": false, "kinetic_energy": "O 69%, Sc 18%"}, {"frequency_cm-1": 481, "symmetry": "Eu (⊥ c)", "relative_intensity": 81, "raman_active": false, "kinetic_energy": "O 93%"}, {"frequency_cm-1": 488, "symmetry": "Eg", "relative_intensity": null, "raman_active": true, "kinetic_energy": "O 94%"}, {"frequency_cm-1": 516, "symmetry": "A2g", "relative_intensity": null, "raman_active": false, "kinetic_energy": "O 88%"}, {"frequency_cm-1": 566, "symmetry": "Eu (⊥ c)", "relative_intensity": 17, "raman_active": false, "kinetic_energy": "O 99%", "motion": "stretches Te–O"}, {"frequency_cm-1": 578, "symmetry": "A1g", "relative_intensity": null, "raman_active": true, "kinetic_energy": "O 100%"}, {"frequency_cm-1": 586, "symmetry": "A1u", "relative_intensity": null, "raman_active": false, "kinetic_energy": "O 98%"}, {"frequency_cm-1": 587, "symmetry": "Eg", "relative_intensity": null, "raman_active": true, "kinetic_energy": "O 98%", "motion": "stretches Te–O"}, {"frequency_cm-1": 600, "symmetry": "A2u (∥ c)", "relative_intensity": 47, "raman_active": false, "kinetic_energy": "O 89%", "motion": "stretches Te–O"}, {"frequency_cm-1": 640, "symmetry": "Eu (⊥ c)", "relative_intensity": 42, "raman_active": false, "kinetic_energy": "O 93%", "motion": "stretches Te–O"}, {"frequency_cm-1": 649, "symmetry": "Eg", "relative_intensity": null, "raman_active": true, "kinetic_energy": "O 93%", "motion": "stretches Te–O"}, {"frequency_cm-1": 709, "symmetry": "A1u", "relative_intensity": null, "raman_active": false, "kinetic_energy": "O 98%", "motion": "stretches Te–O"}, {"frequency_cm-1": 711, "symmetry": "A1g", "relative_intensity": null, "raman_active": true, "kinetic_energy": "O 100%", "motion": "stretches Te–O"}, {"frequency_cm-1": 734, "symmetry": "A2g", "relative_intensity": null, "raman_active": false, "kinetic_energy": "O 81%", "motion": "stretches Te–O"}]}, "structure": {"cell": {"a": 5.288, "c": 9.586}, "sites": [["Y", "2b", 0, 0, 0], ["Sc", "2c", "1/3", "2/3", 0.25], ["Te", "2d", "2/3", "1/3", 0.25], ["O", "12i", 0.0255, 0.3697, 0.6379]], "relaxed_in": "r²SCAN", "starting_structure": "a calculated one from the Alexandria database"}, "ground_state": {"method": "r²SCAN", "program": "dft", "energy_above_hull_meV_per_atom": 33, "magnetic_order": "none"}, "notes_on_the_results": {"notes": ["The second strongest line, at 481 cm⁻¹, is 81% as strong as the strongest, so a small error could make them change places.", "The Born charges, as means over directions and each element's atoms, are 4.24 for Y, 3.69 for Sc, 5.10 for Te and −2.17 for O. A line's dipole needn't follow from the mean Born charges, since their principal values run from 2.59 to 4.24 for Sc and from −2.81 to −1.23 for O."]}, "run_times": {"this_property": ["r²SCAN DFPT Γ-point phonons, permittivity and Born charges with their ground state (18 atoms, 48 k-points, further k-points of its own for the field's response): 38 s on 16 vCPUs (Intel Xeon)."]}}